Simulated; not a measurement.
{"series": "Capture at the levels of Os_Ga in wurtzite GaN", "what_changes": "the charge", "about": "These values are gathered from the members' own records, and the series may have further members that aren't given here. A pair of members is compared in the methods that have both. The methods disagree on it if two put it in opposite orders, each by more than any stated margin, and it's otherwise too close to tell if one is within that margin. Signs are counted likewise. A percentage is null where the mean size is within the margin. Agreement between methods doesn't show that they're right.", "quantities": [{"quantity": "the level above the valence band, in eV", "methods_and_checks": ["DFT, in supercells of 120 to 224 sites, with the screened hybrid HSE06, r²SCAN with 1/ε∞ of exact exchange (DD-r²SCAN), the middle-range hybrid HISS and plain r²SCAN. Each has its own band edges and its own curves, along the line between the two charges' minima. A small v is a vacancy. HSE06's levels passed their lab check, missing 55 measured ones, mostly in Si, Ge and GaN, by 0.13 eV on average (10% of the gap), while HISS's and r²SCAN's failed it. HSE06's differences within a host missed by 0.14 eV, nearly their own mean size, its only three in oxides were about 0.4 eV too shallow, and no gate oxide or silicon nitride was checked."], "members": [{"member": "(+3/+2)", "HSE06": 0.39, "DD-r²SCAN": 0.65, "HISS": 0.57, "r²SCAN": 0.06}, {"member": "(+2/+1)", "HSE06": 1.02, "DD-r²SCAN": 1.24, "HISS": 1.23, "r²SCAN": 0.64}, {"member": "(+1/0)", "note": "It's outside the gap in r²SCAN.", "HSE06": 2.87, "DD-r²SCAN": 3.05, "HISS": 3.16, "r²SCAN": 2.37}], "agreement": {"margin": 0.03, "all methods": {"on_each_member's_sign": {"disagree": 0}, "on_each_pair's_order": {"disagree": 0}}, "DD-r²SCAN against HSE06": {"on_each_member's_sign": {"disagree": 0}, "on_each_pair's_order": {"disagree": 0}, "mean_difference": 0.22, "mean_absolute_difference_as_percent_of_the_mean_size": 15.4, "mean_absolute_difference_in_changes_between_members_as_percent_of_their_mean_size": 3.2}, "HISS against HSE06": {"on_each_member's_sign": {"disagree": 0}, "on_each_pair's_order": {"disagree": 0}, "mean_difference": 0.227, "mean_absolute_difference_as_percent_of_the_mean_size": 15.9, "mean_absolute_difference_in_changes_between_members_as_percent_of_their_mean_size": 4.4}, "r²SCAN against HSE06": {"on_each_member's_sign": {"disagree": 0}, "on_each_pair's_order": {"disagree": 0}, "mean_difference": -0.403, "mean_absolute_difference_as_percent_of_the_mean_size": 28.3, "mean_absolute_difference_in_changes_between_members_as_percent_of_their_mean_size": 6.9}}}, {"quantity": "the mean of the two charges' relaxation energies, in eV", "methods_and_checks": ["DFT, in supercells of 120 to 224 sites, with the screened hybrid HSE06, r²SCAN with 1/ε∞ of exact exchange (DD-r²SCAN), the middle-range hybrid HISS and plain r²SCAN. Each has its own band edges and its own curves, along the line between the two charges' minima. A small v is a vacancy. These missed their lab check: 20 in HSE06, mostly in GaN, were too large by 0.17 eV on average (53% of their mean), as an offset and not a factor, though changes within a host were good to 28%."], "members": [{"member": "(+3/+2)", "HSE06": 0.54, "DD-r²SCAN": 0.56, "HISS": 0.62, "r²SCAN": 0.47}, {"member": "(+2/+1)", "HSE06": 0.51, "DD-r²SCAN": 0.52, "HISS": 0.58, "r²SCAN": 0.46}, {"member": "(+1/0)", "note": "r²SCAN's rests on an extended curve.", "HSE06": 0.64, "DD-r²SCAN": 0.66, "HISS": 0.71, "r²SCAN": 0.57}], "agreement": {"margin": 0.03, "all methods": {"on_each_member's_sign": {"disagree": 0}, "on_each_pair's_order": {"disagree": 0}}, "DD-r²SCAN against HSE06": {"on_each_member's_sign": {"disagree": 0}, "on_each_pair's_order": {"disagree": 0}, "mean_difference": 0.0167, "mean_absolute_difference_in_changes_between_members_as_percent_of_their_mean_size": 7.7}, "HISS against HSE06": {"on_each_member's_sign": {"disagree": 0}, "on_each_pair's_order": {"disagree": 0}, "mean_difference": 0.0733, "mean_absolute_difference_as_percent_of_the_mean_size": 13.0, "mean_absolute_difference_in_changes_between_members_as_percent_of_their_mean_size": 7.7}, "r²SCAN against HSE06": {"on_each_member's_sign": {"disagree": 0}, "on_each_pair's_order": {"disagree": 0}, "mean_difference": -0.0633, "mean_absolute_difference_as_percent_of_the_mean_size": 11.2, "mean_absolute_difference_in_changes_between_members_as_percent_of_their_mean_size": 15.4}}}, {"quantity": "the classical barrier to capturing an electron, in eV, where the level is in the gap and the curves give one under 2.5", "methods_and_checks": ["DFT, in supercells of 120 to 224 sites, with the screened hybrid HSE06, r²SCAN with 1/ε∞ of exact exchange (DD-r²SCAN), the middle-range hybrid HISS and plain r²SCAN. Each has its own band edges and its own curves, along the line between the two charges' minima. A small v is a vacancy. These missed their lab check: half of 16 in HSE06 were 0.12 to 2.3 eV where the measured activation energy is under 0.09, so a high one doesn't show that the real capture is slow."], "members": [{"member": "(+3/+2)", "note": "HSE06's is over 2.5. r²SCAN's rests on an extended curve."}, {"member": "(+2/+1)"}, {"member": "(+1/0)", "note": "HISS's rests on an extended curve.", "HSE06": 0.03, "DD-r²SCAN": 0.0, "HISS": 0.02}]}, {"quantity": "the classical barrier to capturing a hole, in eV, where the level is in the gap and the curves give one under 2.5", "methods_and_checks": ["DFT, in supercells of 120 to 224 sites, with the screened hybrid HSE06, r²SCAN with 1/ε∞ of exact exchange (DD-r²SCAN), the middle-range hybrid HISS and plain r²SCAN. Each has its own band edges and its own curves, along the line between the two charges' minima. A small v is a vacancy. These missed their lab check: half of 16 in HSE06 were 0.12 to 2.3 eV where the measured activation energy is under 0.09, so a high one doesn't show that the real capture is slow."], "members": [{"member": "(+3/+2)", "HSE06": 0.01, "DD-r²SCAN": 0.0, "HISS": 0.0, "r²SCAN": 0.09}, {"member": "(+2/+1)", "note": "HSE06's, DD-r²SCAN's, HISS's and r²SCAN's rest on an extended curve.", "r²SCAN": 0.02}, {"member": "(+1/0)"}]}]}